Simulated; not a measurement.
{"formula": "InSnSe", "space_group": "P-3m1", "property": "orbital make-up of the electronic states", "method": {"name": "r²SCAN+rVV10, with Löwdin's projections of the states", "program": "our DFT code", "known_error": "In our tests on 61 crystals, our DFT code and VASP agreed within 0.05 eV on a centre and 1 point on a share nine times in ten, but another choice of orbitals often changes a share by 10 to 60% of itself, and typically moves a centre by 0.1 eV, or by 0.3 for an early metal's d and 0.7 for a metal's p."}, "notes": ["Our DFT code projects the states on free atoms' orbitals, made orthogonal by Löwdin's method, and our own script averages over energy, so counts and shares are approximate.", "A shell's centre is the mean energy of the middle 80% of its filled states, over all its element's atoms, and its marks are the means around their 10% and 90% points. Its count includes its share of the bonds, so a formally empty shell has one too.", "Energies are from the Fermi level, and states are counted down to −17 eV. A shell may have gaps between its marks, so its centre is a mean and needn't be a level. Weight in a distant band can pull a mark far out, and the centre too.", "Densities of states are of both spins, and are converged to about 5%, except beside narrow peaks and in dips. Those at the Fermi level are averaged over about 0.1 eV, so beside a steep edge they take in its tail.", "The rest of the states lies in shells that aren't named, such as most elements' outer s, or in no orbital, as between the atoms.", "These states are calculated without spin–orbit coupling, which would split In 5p, Se 4p and Sn 5p."], "structure": {"cell": {"a": 4.276, "c": 11.943}, "sites": [["In", "2d", "1/3", "2/3", 0.2177], ["Sn", "2d", "1/3", "2/3", 0.4517], ["Se", "2d", "1/3", "2/3", 0.8747]], "relaxed_in": "r²SCAN+rVV10", "starting_structure": "a calculated one from the Alexandria database"}, "values": {"filled_shells": {"In 5s": {"electrons_per_atom": 1.1, "centre_eV": -6.47, "lower_mark_eV": -10.7, "upper_mark_eV": -3.5}, "In 5p": {"electrons_per_atom": 1.6, "centre_eV": null, "lower_mark_eV": null, "upper_mark_eV": -2.3}, "Sn 5s": {"electrons_per_atom": 1.3, "centre_eV": -8.01, "lower_mark_eV": -10.4, "upper_mark_eV": -4.3}, "Sn 5p": {"electrons_per_atom": 2.7, "centre_eV": -3.09, "lower_mark_eV": -7.6, "upper_mark_eV": -1.1}, "Se 4p": {"electrons_per_atom": 4.5, "centre_eV": -3.63, "lower_mark_eV": -6.2, "upper_mark_eV": -2.1}}, "states_at_the_fermi_level_per_eV_per_atom": 0.066, "mean_states_per_eV_per_atom_in_ranges_from_the_fermi_level": {"−1.5 to 0 eV": 0.16, "−0.3 to 0 eV": 0.066, "0 to 0.3 eV": 0.044, "0 to 1.5 eV": 0.37}, "shares_at_the_fermi_level_percent": {"Sn 5p": 69, "In 5s": 11, "Se 4p": 11, "In 5p": 5, "the rest": 4}, "states_at_the_fermi_level_per_eV_per_atom_of_its_element": {"In 5s": 0.022, "In 5p": 0.009, "Sn 5s": 0.001, "Sn 5p": 0.14, "Se 4p": 0.022}}, "ground_state": {"method": "r²SCAN+rVV10", "program": "our DFT code", "energy_above_hull_meV_per_atom": 86, "magnetic_order": "none"}, "notes_on_the_results": {"notes": ["Part of In 5p lies far down, among the s bands, which pull its lower mark down to −13.7 eV, and can pull its centre too, which comes out at −5.21 eV, so neither is given as a value.", "Within 1.5 eV of the Fermi level the density of states, per eV and atom and averaged over about 0.1 eV, is highest (0.74) at +1.35 eV. Within 1.5 eV of the Fermi level it is lowest (0.038) at +0.20 eV."]}, "run_times": {"this_property": ["Our DFT code, r²SCAN+rVV10 single point with density of states (6 atoms, 300 k-points, 1,944-point k-mesh for the density of states): 12 s on 16 vCPUs (AMD EPYC)."]}}